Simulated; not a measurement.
{"formula": "Fe2MnGe", "space_group": "F-43m", "property": "relaxed structure and formation energy", "method": {"name": "r²SCAN", "program": "dft", "known_error": "On magnetic metals in our tests, it missed measured formation enthalpies by 0.08 eV per atom and volumes by 2% on average. Its competing phases and elements may have used any of our builds. Put on one zero, their energies agreed within 0.13 meV per atom in nine of ten, but about one magnetic run in fifty ended in another state."}, "notes": ["A learned potential took the relaxation's first steps, and DFT finished it. No distortion of lower symmetry was looked for, except any that an order of spins or orbitals brings, so the crystal may be unstable against one.", "The hull is built from a list of measured and predicted phases of these elements, in the same method. Most of those were relaxed by a learned potential and then loosely by DFT, which in a few left the potential's cell as it was.", "In our tests the cohesive energies of 22 transition metals missed by 0.4 eV per atom on average, and a compound carries its elements' errors in proportion.", "The states at the Fermi level are averaged over about 0.1 eV.", "A label such as Fe1 counts that element's sites, in the structure's order.", "r²SCAN puts the magnetic metals Cr, Fe and Co too low in energy beside many of their compounds, so one that has been made can seem unstable, most of all where that element is among its competing phases. In our tests, the formation energies of CoSb, Co₂P, Zr₂Co, HfCo₂, FeGe, FeSi and Cr₃Si lay about 0.1 to 0.2 eV per atom above measured ones, but those of Pt's alloys with Cr or Fe (CrPt₃, FePt, FePt₃ and Fe₃Pt) lay about as far below.", "r²SCAN can give a metal moments that are too large, or that the real one lacks, and can choose the wrong order."], "caution": "Some of these results are doubtful; see the notes after them.", "structure": {"cell": {"a": 5.868}, "sites": [["Fe", "4a", 0, 0, 0], ["Fe", "4c", 0.25, 0.25, 0.25], ["Mn", "4b", 0.5, 0.5, 0.5], ["Ge", "4d", 0.75, 0.75, 0.75]], "relaxed_in": "r²SCAN", "before_relaxation": {"source": "a calculated one from the Open Quantum Materials Database", "space_group": "F-43m", "cell": {"a": 5.704}, "sites": [["Fe", "4a", 0, 0, 0], ["Fe", "4c", 0.25, 0.25, 0.25], ["Mn", "4b", 0.5, 0.5, 0.5], ["Ge", "4d", 0.75, 0.75, 0.75]]}}, "values": {"formation_energy_eV_per_atom": -0.043, "energy_above_hull_meV_per_atom": 78, "cohesive_energy_eV_per_atom": 4.15, "band_gap_eV": 0.0, "states_at_fermi_level_per_eV_per_atom": 0.57, "unenhanced_sommerfeld_coefficient_mJ_per_K2_per_mol_of_atoms": 1.34, "density_g_per_cm3": 7.87, "volume_Å3_per_atom": 12.63, "magnetic_order": "ferromagnetic", "kind_of_order_is_decided_in_this_method": false, "net_moment_μB_per_formula_unit": 8.51, "dimensions_of_bonding": 3, "is_polar": false, "nearest_neighbours_Å": {"Fe–Ge": 2.54, "Fe–Mn": 2.54}, "neighbours": {"Fe1": "4 Ge at 2.54 Å, 4 Fe at 2.54 Å and 6 Mn at 2.93 Å", "Fe2": "4 Mn at 2.54 Å, 4 Fe at 2.54 Å and 6 Ge at 2.93 Å", "Mn": "10 Fe (4 at 2.54 and 6 at 2.93 Å) and 4 Ge at 2.54 Å", "Ge": "10 Fe (4 at 2.54 and 6 at 2.93 Å) and 4 Mn at 2.54 Å"}, "lowest_mixture_of_other_formulas": [{"formula": "MnFeGe", "space_group": "Pnma", "share_of_atoms": 0.58, "formation_energy_eV_per_atom": -0.157, "structure_is_by_analogy": true}, {"formula": "Fe9Ge", "space_group": "C2/m", "share_of_atoms": 0.341, "formation_energy_eV_per_atom": -0.05, "structure_is_by_analogy": true}, {"formula": "Mn5Ge2", "space_group": "Ibam", "share_of_atoms": 0.08, "formation_energy_eV_per_atom": -0.169, "structure_is_from": "the Materials Project"}], "energy_above_that_mixture_meV_per_atom": 78}, "measured": ["Measured on Fe2MnGe (alloy, P63/mmc): saturation moment per atom 1.275 μB (10 K, SQUID magnetometry up to 5 T).", "Measured on Fe2MnGe (alloy, P63/mmc): saturation moment per atom 1.375 μB (saturation magnetization).", "Measured on Fe2MnGe (hexagonal DO19, P63/mmc): saturation moment per atom 1.212 μB (5 K, vibrating sample magnetometry)."], "notes_on_the_results": {"notes": ["The formation energy is relative to ferromagnetic bcc Fe, antiferromagnetic δ-Mn (lower in r²SCAN than its usual form) and diamond Ge.", "Another structure of this formula, one from the Materials Project in space group Fm-3m, lies 54 meV per atom above the crystal.", "The magnetic order is undecided, since the lowest states are too close to rank with confidence."]}, "run_times": {"relaxation_and_ground_state": ["The learned potential PET-OMat, first guess at the structure, which DFT may not use (4 atoms): 8 s on 4 vCPUs (AMD EPYC).", "r²SCAN single point, 11 runs (spin-polarised): from 6 s (4 atoms, 6×6×6 k-mesh) to 26 s (8 atoms, 864 k-points) on 4 vCPUs (AMD EPYC), summing to 2.6 min.", "r²SCAN single point (16 atoms, 256 k-points, spin-polarised, light settings): 14 s on 16 vCPUs (AMD EPYC).", "r²SCAN relaxation (4 atoms, 9×9×9 k-mesh, spin-polarised, 6 steps): 13 s on 4 vCPUs (AMD EPYC).", "r²SCAN relaxation, 3 runs (spin-polarised): from 11 s (4 atoms, 16×16×16 k-mesh, 4 steps) to 19 s (8 atoms, 392 k-points, 9 steps) on 16 vCPUs (AMD EPYC), summing to 41 s.", "r²SCAN single point (4 atoms, 1,024 k-points, spin-polarised, light settings): 11 s on 4 vCPUs (AMD EPYC).", "r²SCAN single point with band energies, 2 runs (4 atoms, 16×16×16 k-mesh, spin-polarised): 21 s (bands at 145 k-points) and 22 s (bands at 21 k-points) on 4 vCPUs (AMD EPYC).", "Together these used 30 vCPU-minutes."]}}